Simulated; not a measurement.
{"material": "amorphous SiO₂/largely crystalline HfO₂ with an oxide layer of 75% Nb and 25% Ta", "family": "dipole layers between amorphous silica and largely crystalline hafnia", "design": {"dopant": "Ta", "codopant": "Nb", "share": 75}, "added_cations_1e14_per_cm2": {"Nb": 5.44, "Ta": 1.81}, "method": "Learned potentials made this structure. NEP89 quenched the two films, and PET-MAD relaxed them, and then, with every mass set to 25 u, melted the middle of the stack at 5000 K, held it at 3200 K for 4.5 ps, cooled it to 1400 K in 9 ps and then to 100 K, and relaxed it. r²SCAN at 500 eV (PAW, Γ point, dipole correction) then relaxed it for up to 12 steps, towards 0.12 eV/Å. Atoms tagged 0 stayed where the potentials put them, and those tagged 2 moved as one body. The undoped stacks' and crystalline oxides' values were calculated beforehand in the DFT code, with the same PAW files. A threshold shift is the vacuum step of a blank, which is the same stack with a layer of HfO₂, less this stack's.", "check_against_measurements": "This method missed its check: for six elements, differences between mean shifts were 0.32 V off, where 0.25 was allowed and predicting no change gives 0.44. That supports a large change's direction, and not its size. The other quantities are unchecked. No measured shift was compared for Nb.", "limits": "There is no silicon channel, gate metal or fixed charge, and the layer was put at the interface by hand. The potentials have no explicit long-range electrostatics. PET-MAD's energies favour large dipoles more than r²SCAN's do, so it probably exaggerates differences between layers. The slab's free faces can set its gap. The melt's height is fixed by an assumed volume for each oxide, which the added thickness mostly repeats.", "note": "This is one small glass. Its step scatters from glass to glass by 0.6 to 1.2 V, depending on the layer, so only the mean of many is a prediction. A state's shares are as the DFT code divides it among the atoms, and another division would give other shares.", "zero_of_the_shifts": "The blank only adds HfO₂ to HfO₂, which should shift nothing, yet its vacuum step lies 0.26 ± 0.05 V from that of the stack with no layer, for an unknown cause. So the zero of these shifts is unsure by about that much, and those from the blank were mostly more negative than the measured ones.", "threshold_shift_of_all_cells_V": {"mean": -0.292, "standard_error": 0.065, "cells": 128, "mean_from_the_stack_with_no_layer": -0.027}, "r2SCAN": {"vacuum_step_hafnia_less_silica_eV": -0.829, "slab_gap_eV": 2.82, "highest_filled_state_shares": {"O": 0.95, "Si": 0.0, "Hf": 0.05, "Ta": 0.0, "Nb": 0.0}, "lowest_empty_state_shares": {"O": 0.36, "Si": 0.01, "Hf": 0.04, "Ta": 0.08, "Nb": 0.52}, "threshold_shift_V": -0.567, "largest_force_left_eV_per_angstrom": 0.652, "dopants": {"Nb": {"effective_coordination_number": 4.74, "oxygen_bond_angstrom": 1.918, "share_of_its_oxygens_on_Si": 0.19, "share_of_its_oxygens_on_Hf": 0.56}, "Ta": {"effective_coordination_number": 4.86, "oxygen_bond_angstrom": 1.938, "share_of_its_oxygens_on_Si": 0.2, "share_of_its_oxygens_on_Hf": 0.5}}, "Si_O_Si_bridges": 43, "oxygens_on_one_Si": 10, "O_O_bonds": 0}, "structure_from_the_learned_potentials": {"cell_angstrom": [10.5, 10.5, 30.0], "elements": "O O Si O Si O O O O O Si Si O O O O O O O Si O O Si O O O O O Si O O O O Si O Si O Si O O Si O O O Si O O O Si O Si Si Si Si Si O O O O O O O O O Si Si Si Si O Si O Si O O O Hf O O O O O O O Hf Hf O O O O O Hf Hf O O O O O O Hf Hf O O Hf O Hf O O Hf Hf O Hf Hf O O Hf O Hf O O Hf O O O O O O Hf O Hf O O Hf O O O Hf O Hf Hf O O Hf Hf O O Ta O O O Ta O O O O Nb O O O O O O Nb Nb O Nb O Nb O O O Nb O", "tags": "1110110010000111110001001100101010111010100110110100000000110000011111112122121211122221112122111121111112211221122212222121222211221112112221121111111111111111111111111111", "positions_angstrom": [[8.562, 6.023, 18.882], [10.243, 4.749, 9.626], [1.227, 0.709, 9.317], [2.556, 7.418, 8.784], [8.502, 1.992, 14.813], [6.407, 2.098, 11.807], [2.048, 0.667, 7.957], [3.734, 3.728, 6.024], [1.343, 9.671, 9.877], [0.396, 8.59, 7.74], [4.088, 7.032, 8.434], [5.14, 9.681, 6.905], [4.251, 5.845, 7.346], [1.797, 3.725, 12.269], [7.642, 0.736, 15.451], [8.001, 4.122, 12.327], [0.194, 7.342, 9.954], [0.331, 5.897, 12.017], [7.866, 5.01, 7.634], [4.957, 4.532, 6.708], [5.914, 10.472, 8.106], [10.278, 1.235, 8.821], [1.022, 4.642, 8.597], [4.654, 8.32, 7.644], [8.185, 10.482, 9.45], [6.335, 8.968, 10.285], [7.579, 8.41, 7.935], [7.849, 2.363, 8.374], [7.932, 2.529, 12.021], [9.134, 9.117, 5.863], [8.572, 1.7, 13.25], [1.551, 3.405, 7.685], [7.0, 4.308, 9.979], [1.189, 8.236, 9.088], [4.682, 0.205, 11.478], [10.045, 6.045, 10.62], [4.61, 8.094, 11.967], [7.139, 3.821, 8.454], [0.425, 5.925, 14.623], [9.204, 5.132, 5.492], [7.309, 4.716, 15.861], [6.347, 9.361, 5.829], [3.873, 10.435, 6.232], [2.234, 4.425, 9.752], [5.58, 9.365, 11.669], [7.524, 7.031, 5.748], [6.068, 5.883, 11.925], [7.863, 3.442, 15.05], [2.306, 0.413, 6.373], [1.764, 1.803, 10.374], [7.704, 5.474, 6.086], [7.001, 9.549, 8.93], [0.225, 5.644, 5.879], [2.143, 3.384, 6.144], [7.676, 8.526, 6.31], [5.615, 3.677, 7.925], [6.231, 4.824, 5.679], [2.024, 1.841, 5.64], [4.82, 6.594, 9.783], [8.863, 2.154, 10.78], [0.423, 7.21, 5.423], [0.58, 5.734, 7.473], [1.295, 9.807, 5.708], [1.266, 4.502, 5.314], [0.193, 8.676, 6.148], [4.706, 6.585, 11.398], [7.361, 5.184, 11.276], [8.786, 1.457, 9.338], [8.478, 6.286, 10.898], [4.861, 1.715, 12.049], [3.98, 2.793, 11.218], [2.438, 3.203, 10.858], [9.15, 6.935, 22.851], [0.345, 5.968, 20.976], [7.4, 9.687, 24.624], [5.653, 8.398, 24.245], [5.316, 1.146, 16.661], [2.155, 4.415, 22.661], [8.287, 9.022, 16.945], [3.904, 2.005, 24.683], [6.193, 9.441, 18.541], [1.267, 8.538, 19.826], [8.826, 1.146, 18.394], [9.157, 3.156, 24.249], [0.402, 0.571, 23.15], [5.658, 4.406, 22.664], [0.406, 2.005, 24.678], [4.191, 0.703, 21.072], [3.592, 7.21, 15.909], [7.223, 0.628, 21.004], [9.151, 8.399, 24.243], [7.527, 7.628, 18.439], [3.898, 9.689, 24.619], [7.402, 7.247, 24.671], [3.563, 8.549, 21.042], [8.903, 8.903, 19.5], [3.963, 5.927, 21.083], [3.361, 9.785, 16.293], [7.402, 5.816, 23.145], [4.476, 8.551, 17.483], [0.394, 0.533, 20.889], [2.235, 1.719, 15.876], [5.27, 9.348, 20.543], [2.414, 1.811, 19.397], [2.251, 6.813, 20.502], [3.899, 7.249, 24.671], [3.902, 4.444, 24.616], [2.397, 10.323, 20.371], [7.331, 9.303, 14.73], [0.398, 9.69, 24.615], [3.901, 5.818, 23.145], [8.986, 4.971, 20.516], [7.302, 5.61, 21.125], [7.406, 2.003, 24.686], [3.903, 0.571, 23.157], [0.404, 4.446, 24.612], [5.021, 5.91, 19.407], [5.656, 9.657, 22.666], [2.153, 6.937, 22.847], [5.657, 3.153, 24.251], [2.155, 1.685, 22.862], [0.73, 10.343, 17.87], [5.652, 6.931, 22.854], [2.977, 10.277, 13.967], [2.15, 9.661, 22.661], [9.155, 4.41, 22.661], [2.155, 3.157, 24.247], [5.655, 1.682, 22.869], [7.166, 0.317, 17.505], [6.139, 7.564, 20.051], [9.153, 1.685, 22.865], [7.404, 0.568, 23.158], [6.791, 3.939, 17.246], [8.404, 5.859, 16.095], [3.529, 7.149, 18.787], [2.151, 8.401, 24.24], [0.713, 8.67, 15.274], [6.003, 2.423, 20.781], [0.401, 5.82, 23.139], [7.407, 4.443, 24.619], [9.146, 9.66, 22.664], [9.082, 1.371, 20.374], [0.617, 1.598, 16.949], [0.403, 7.25, 24.667], [3.772, 9.822, 18.94], [4.178, 5.35, 15.818], [5.859, 6.849, 17.608], [5.825, 9.065, 15.864], [2.343, 7.418, 13.449], [3.85, 1.046, 15.299], [3.424, 5.746, 11.9], [6.094, 1.657, 18.855], [2.862, 4.898, 14.616], [0.672, 3.347, 17.826], [10.431, 8.795, 18.52], [10.284, 3.158, 20.401], [5.953, 5.319, 15.152], [8.718, 7.927, 14.312], [4.59, 1.738, 13.672], [6.569, 9.55, 12.942], [2.271, 4.966, 19.497], [1.436, 3.371, 19.528], [9.873, 7.064, 15.493], [4.341, 3.177, 15.951], [5.229, 3.012, 17.671], [9.934, 1.866, 15.484], [2.475, 8.672, 14.786], [10.487, 7.329, 17.391], [4.185, 4.831, 17.643], [5.089, 3.776, 19.586], [1.88, 5.504, 13.011], [7.841, 3.073, 20.526]]}, "structure_after_r2SCAN": {"cell_angstrom": [10.5, 10.5, 30.0], "elements": "O O Si O Si O O O O O Si Si O O O O O O O Si O O Si O O O O O Si O O O O Si O Si O Si O O Si O O O Si O O O Si O Si Si Si Si Si O O O O O O O O O Si Si Si Si O Si O Si O O O Hf O O O O O O O Hf Hf O O O O O Hf Hf O O O O O O Hf Hf O O Hf O Hf O O Hf Hf O Hf Hf O O Hf O Hf O O Hf O O O O O O Hf O Hf O O Hf O O O Hf O Hf Hf O O Hf Hf O O Ta O O O Ta O O O O Nb O O O O O O Nb Nb O Nb O Nb O O O Nb O", "tags": "1110110010000111110001001100101010111010100110110100000000110000011111112122121211122221112122111121111112211221122212222121222211221112112221121111111111111111111111111111", "positions_angstrom": [[8.095, 5.99, 18.687], [10.227, 4.732, 9.603], [1.222, 0.713, 9.317], [2.556, 7.418, 8.784], [8.461, 1.844, 14.93], [6.422, 2.067, 11.856], [2.048, 0.667, 7.957], [3.734, 3.728, 6.024], [1.324, 9.674, 9.875], [0.396, 8.59, 7.74], [4.088, 7.032, 8.434], [5.14, 9.681, 6.905], [4.251, 5.845, 7.346], [1.87, 3.692, 12.28], [7.667, 0.524, 15.534], [7.998, 4.088, 12.375], [0.199, 7.322, 9.949], [0.308, 5.824, 12.0], [7.866, 5.01, 7.634], [4.957, 4.532, 6.708], [5.914, 10.472, 8.106], [10.277, 1.266, 8.834], [1.022, 4.642, 8.597], [4.654, 8.32, 7.644], [8.196, 10.485, 9.419], [6.4, 8.966, 10.318], [7.579, 8.41, 7.935], [7.849, 2.363, 8.374], [7.949, 2.486, 12.101], [9.134, 9.117, 5.863], [8.559, 1.661, 13.347], [1.551, 3.405, 7.685], [7.022, 4.271, 9.991], [1.189, 8.236, 9.088], [4.734, 0.17, 11.468], [10.038, 6.023, 10.61], [4.638, 8.06, 11.96], [7.139, 3.821, 8.454], [0.596, 5.799, 14.649], [9.204, 5.132, 5.492], [7.308, 4.554, 15.96], [6.347, 9.361, 5.829], [3.873, 10.435, 6.232], [2.224, 4.426, 9.75], [5.617, 9.327, 11.697], [7.524, 7.031, 5.748], [6.047, 5.824, 11.921], [7.568, 3.148, 15.219], [2.306, 0.413, 6.373], [1.763, 1.8, 10.377], [7.704, 5.474, 6.086], [7.001, 9.549, 8.93], [0.225, 5.644, 5.879], [2.143, 3.384, 6.144], [7.676, 8.526, 6.31], [5.615, 3.677, 7.925], [6.231, 4.824, 5.679], [2.024, 1.841, 5.64], [4.87, 6.611, 9.756], [8.853, 2.108, 10.833], [0.423, 7.21, 5.423], [0.58, 5.734, 7.473], [1.295, 9.807, 5.708], [1.266, 4.502, 5.314], [0.193, 8.676, 6.148], [4.709, 6.556, 11.367], [7.364, 5.138, 11.299], [8.782, 1.468, 9.359], [8.47, 6.251, 10.914], [4.864, 1.706, 11.985], [4.019, 2.766, 11.097], [2.46, 3.197, 10.839], [8.468, 7.221, 22.798], [-0.315, 6.14, 20.901], [6.719, 9.974, 24.571], [4.972, 8.685, 24.192], [5.035, 1.292, 16.5], [1.473, 4.701, 22.608], [7.867, 8.882, 17.244], [3.223, 2.291, 24.63], [5.68, 9.493, 18.639], [0.557, 8.772, 19.699], [8.162, 0.984, 18.567], [8.475, 3.442, 24.196], [-0.28, 0.857, 23.097], [4.977, 4.693, 22.611], [-0.276, 2.291, 24.625], [3.48, 0.94, 20.991], [3.467, 7.431, 15.76], [6.548, 0.815, 20.987], [8.47, 8.686, 24.19], [6.903, 7.536, 19.0], [3.216, 9.975, 24.566], [6.72, 7.534, 24.618], [2.786, 8.752, 20.991], [8.389, 8.718, 19.71], [3.181, 6.16, 21.033], [3.023, 9.932, 16.217], [6.72, 6.102, 23.091], [3.985, 8.669, 17.512], [-0.23, 0.788, 20.887], [2.307, 2.089, 15.775], [4.544, 9.549, 20.518], [1.644, 1.858, 18.955], [1.491, 7.056, 20.381], [3.218, 7.536, 24.617], [3.221, 4.731, 24.563], [1.652, 10.39, 20.323], [7.189, 9.156, 14.868], [-0.284, 9.977, 24.562], [3.219, 6.104, 23.091], [8.392, 5.102, 20.432], [6.844, 6.177, 20.948], [6.725, 2.289, 24.632], [3.221, 0.857, 23.104], [-0.278, 4.732, 24.559], [4.094, 5.983, 19.288], [4.974, 9.944, 22.613], [1.471, 7.224, 22.794], [4.975, 3.44, 24.198], [1.474, 1.972, 22.809], [0.057, 10.447, 17.681], [4.97, 7.218, 22.801], [2.752, 10.294, 13.835], [1.468, 9.947, 22.608], [8.473, 4.696, 22.608], [1.474, 3.443, 24.194], [4.974, 1.968, 22.816], [6.608, 0.29, 17.493], [5.104, 7.667, 20.067], [8.471, 1.972, 22.812], [6.722, 0.854, 23.104], [6.627, 4.029, 17.411], [8.685, 5.355, 16.069], [2.757, 7.304, 18.589], [1.47, 8.688, 24.187], [0.57, 8.534, 15.222], [5.31, 2.512, 20.682], [-0.28, 6.106, 23.086], [6.725, 4.73, 24.566], [8.465, 9.947, 22.611], [8.428, 1.559, 20.412], [0.762, 1.688, 16.97], [-0.279, 7.536, 24.613], [3.21, 9.959, 18.904], [4.341, 5.606, 15.815], [5.301, 6.877, 17.66], [5.612, 9.275, 15.988], [2.181, 7.471, 13.234], [3.651, 0.994, 15.12], [3.383, 5.764, 11.792], [5.51, 1.734, 18.774], [3.188, 5.189, 14.452], [0.157, 3.504, 17.65], [9.586, 8.946, 18.283], [9.646, 3.328, 20.223], [6.198, 5.565, 15.282], [8.542, 7.711, 14.631], [4.445, 1.755, 13.566], [6.534, 9.444, 13.044], [1.718, 5.094, 19.412], [0.81, 3.529, 19.359], [9.865, 6.779, 15.562], [4.66, 3.573, 15.725], [4.948, 3.186, 17.542], [9.888, 1.848, 15.614], [2.272, 8.632, 14.63], [10.19, 7.393, 17.391], [3.675, 4.87, 17.471], [4.526, 3.915, 19.479], [1.892, 5.495, 12.997], [7.147, 3.28, 20.544]]}, "run_times": ["melt and quench of 2 cells with the learned potential PET-MAD, 64 runs (172 atoms): 2,526 to 6,703 s each on 4 vCPUs (AMD EPYC, Intel Xeon).", "r²SCAN relaxation, 128 runs (172 atoms): 105 to 1,336 s each on 16 vCPUs (AMD EPYC, Intel Xeon).", "HSE06 single point, 4 runs (172 atoms): 536 to 884 s each on 16 vCPUs (AMD EPYC)."]}